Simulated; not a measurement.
{"formula": "La3YMg", "space_group": "C2/m", "property": "relaxed structure and formation energy", "method": {"name": "r²SCAN", "program": "dft", "known_error": "On alloys and other crystals with few anions or none in our tests, it missed measured formation enthalpies by 0.05 eV per atom and volumes by 1.5% on average. Its competing phases and elements may have used any of our builds. Put on one zero, their energies agreed within 0.13 meV per atom in nine of ten, but about one magnetic run in fifty ended in another state."}, "notes": ["The hull is built from a list of measured and predicted phases of these elements, in the same method. Most of those were relaxed by a learned potential and then loosely by DFT, which in a few left the potential's cell as it was.", "In our tests the cohesive energies of 22 transition metals missed by 0.4 eV per atom on average, and a compound carries its elements' errors in proportion.", "The states at the Fermi level are averaged over about 0.1 eV.", "A label such as La1 counts that element's sites, in the structure's order.", "The formation energy is relative to double hcp La, hcp Y (ferromagnetic in r²SCAN, unlike the real metal; the moments lower that metal by about 40 meV per Y atom) and hcp Mg.", "Our list of phases has no other structure of this formula, so none was compared.", "r²SCAN can give a metal moments that are too large, or that the real one lacks, and can choose the wrong order."], "values": {"formation_energy_eV_per_atom": -0.014, "energy_above_hull_meV_per_atom": 46, "cohesive_energy_eV_per_atom": 3.54, "band_gap_eV": 0.0, "states_at_fermi_level_per_eV_per_atom": 1.09, "unenhanced_sommerfeld_coefficient_mJ_per_K2_per_mol_of_atoms": 2.56, "density_g_per_cm3": 5.1, "volume_Å3_per_atom": 34.49, "magnetic_order": "ferromagnetic", "kind_of_order_is_decided_in_this_method": true, "net_moment_μB_per_formula_unit": 0.22, "dimensions_of_bonding": 3, "is_polar": false, "nearest_neighbours_Å": {"Mg–Mg": 2.95, "Y–Mg": 3.3, "La–Mg": 3.36, "La–La": 3.55}, "neighbours": {"La1": "5 Mg (2 at 3.36, 1 at 3.44 and 2 at 3.81 Å), 6 La at 3.55 to 3.88 Å and 2 Y at 3.77 Å", "La2": "7 La at 3.65 to 3.80 Å and 5 Y (2 at 3.73, 1 at 3.74 and 2 at 3.80 Å) [cuboctahedron]", "La3": "3 Mg (2 at 3.45 and 1 at 3.66 Å), 3 Y (1 at 3.64 and 2 at 3.91 Å) and 7 La at 3.71 to 3.88 Å", "Y": "1 Mg at 3.30 Å, 1 Y at 3.57 Å and 10 La at 3.64 to 3.91 Å", "Mg": "1 Mg at 2.95 Å, 1 Y at 3.30 Å and 8 La at 3.36 to 3.81 Å"}, "lowest_mixture_of_other_formulas": [{"formula": "La4Mg", "space_group": "I4/mmm", "share_of_atoms": 0.667, "formation_energy_eV_per_atom": -0.065, "structure_is_from": "the Materials Project"}, {"formula": "Y", "share_of_atoms": 0.2}, {"formula": "LaMg", "space_group": "Pm-3m", "share_of_atoms": 0.133, "formation_energy_eV_per_atom": -0.125, "structure_is_from": "the Materials Project"}], "energy_above_that_mixture_meV_per_atom": 46}, "structure": {"cell": {"a": 11.82, "b": 5.51, "c": 10.666, "beta": 96.8}, "sites": [["La", "4i", 0.088, 0, 0.3763], ["La", "4i", 0.1548, 0, 0.0511], ["La", "4i", 0.2305, 0, 0.7236], ["Y", "4i", 0.4674, 0, 0.1592], ["Mg", "4i", 0.3802, 0, 0.4424]], "relaxed_in": "r²SCAN", "before_relaxation": {"source": "a calculated one from the Alexandria database", "space_group": "C2/m", "cell": {"a": 11.762, "b": 5.405, "c": 10.678, "beta": 96.53}, "sites": [["La", "4i", 0.0848, 0, 0.3736], ["La", "4i", 0.1564, 0, 0.0514], ["La", "4i", 0.2332, 0, 0.7295], ["Y", "4i", 0.4645, 0, 0.1589], ["Mg", "4i", 0.3774, 0, 0.4423]]}}, "notes_on_the_results": {"notes": ["DFT reaches this structure both by itself and after a learned potential has taken the relaxation's first steps. No distortion of lower symmetry was looked for, except any that an order of spins or orbitals brings, so the crystal may be unstable against one."]}, "run_times": {"relaxation_and_ground_state": ["The learned potential PET-MAD, first guess at the structure, which DFT may not use (10 atoms): 23 s on 4 vCPUs (Intel Xeon).", "r²SCAN single point, 3 runs (10 atoms): from 14 s (108 k-points, light settings) to 31 s (30 k-points, spin-polarised) on 4 vCPUs (AMD EPYC), summing to 76 s.", "r²SCAN single point, 10 runs (10 atoms): from 13 s (300 k-points) to 50 s (108 k-points, spin-polarised, light settings) on 16 vCPUs, summing to 4.2 min.", "r²SCAN relaxation, 4 runs (10 atoms): from 17 s (120 k-points, 6 steps) to 40 s (120 k-points, spin-polarised, 7 steps) on 16 vCPUs (AMD EPYC), summing to 1.8 min.", "r²SCAN single point with band energies (10 atoms, 300 k-points, bands at 180 k-points, spin-polarised): 72 s on 16 vCPUs (AMD EPYC).", "Together these used 2.0 vCPU-hours."]}}